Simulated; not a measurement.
{"formula": "CaLa5Te8", "space_group": "I-4", "property": "electric field gradients and quadrupole couplings", "method": {"name": "r²SCAN+rVV10", "program": "dft", "known_error": "In our tests on 74 crystals, 83 quadrupole couplings of various elements lay typically 10% from the measured ones, and within 25% four times in five, though small ones can be far off."}, "notes": ["The gradients are for atoms at rest. Vzz is the tensor's principal value of largest size. A coupling is the size of eQVzz/h, for the isotope's tabulated quadrupole moment Q (Stone, IAEA, INDC(NDS)-0833, 2021). A site's number counts its element's sites in the structure's order.", "Spin–orbit coupling is left out, which can move the gradients at and beside Te. In our tests it moved some heavy elements' by next to nothing, and Bi's in Bi₂Se₃ by over half."], "caution": "Some of these results are doubtful; see the notes after them.", "values": {"sites": {"Ca": {"Vzz_1e21_V_per_m2": 1.7, "asymmetry": 0.0, "isotope": "43Ca", "quadrupole_coupling_size_MHz": 1.68, "highest_NQR_line_MHz": 0.36}, "La1": {"Vzz_1e21_V_per_m2": 4.15, "asymmetry": 0.0, "Vzz_axis": "along c", "isotope": "139La", "quadrupole_coupling_size_MHz": 20.7, "highest_NQR_line_MHz": 4.43}, "La2": {"Vzz_1e21_V_per_m2": 4.47, "asymmetry": 0.05, "Vzz_axis": "at right angles to c", "isotope": "139La", "quadrupole_coupling_size_MHz": 22.3, "highest_NQR_line_MHz": 4.77}, "Te1": {"Vzz_1e21_V_per_m2": 3.84, "asymmetry": 0.69}, "Te2": {"Vzz_1e21_V_per_m2": -3.19, "asymmetry": 0.51}}}, "structure": {"cell": {"a": 9.626, "c": 9.701}, "sites": [["Ca", "2a", 0, 0, 0], ["La", "2c", 0, 0.5, 0.25], ["La", "8g", 0.1246, 0.2503, 0.6286], ["Te", "8g", 0.0726, 0.3213, 0.9536], ["Te", "8g", 0.0765, 0.1758, 0.3045]], "relaxed_in": "r²SCAN+rVV10", "starting_structure": "a calculated one from the Alexandria database"}, "ground_state": {"method": "r²SCAN+rVV10", "program": "dft", "energy_above_hull_meV_per_atom": 11, "magnetic_order": "none"}, "notes_on_the_results": {"notes": ["At Ca, Te1 and Te2, a coarser mesh of k-points may change the gradient by up to a quarter, or by 0.04 × 10²¹ V/m² where it is small.", "The remaining notes are on the crystal's structure and ground state.", "The ground state's Fermi level lies about 0.4 eV above a gap of about 1.5 eV, with 1 electron between them for every 14 atoms."]}, "run_times": {"this_property": ["r²SCAN+rVV10 single point with electric field gradients, 2 runs (14 atoms): 26 s (192 k-points) and 40 s (500 k-points) on 16 vCPUs (AMD EPYC)."]}}